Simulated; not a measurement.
{"formula": "Ge2MoO6", "space_group": "C2/c", "property": "dielectric response", "method": {"name": "r²SCAN+U (U = 2.7 eV on Mo) finite displacements for the vibrations and the Born charges, by forces and Berry phases, and HSE06 perturbation theory for the electronic permittivity, at 0 K, in its magnetic order", "program": "dft", "known_error": "In our tests of this method on magnetic insulators in which HSE06 gave a value, most of them with a U, the electronic permittivity was typically 5% from the measured one (12 crystals, whose mean errors reached 10%), and the static one typically 7% (15, many measured at room temperature, whose mean errors reached 21%), but no tested crystal had a moment on a 4d or 5d metal."}, "notes": ["Perturbation theory here doesn't take r²SCAN with spin, so the electronic permittivity is HSE06's, on the same structure.", "The indices and the reflectance, at normal incidence, hold well below the gap and above the vibrations, and the polarisability is by Clausius and Mossotti's relation. A single permittivity is a mean over directions, and the single index and the reflectance follow from the mean electronic permittivity. The principal indices are listed lowest first, and the birefringence is their spread.", "Tensors have x along a and y in the plane of a and b, and a Born tensor is that of the atom at its site's listed position, with a row for each direction of the field. An element's sites are numbered in the structure's order.", "The listed frequencies are harmonic, at Γ and transverse, with each degenerate set given once. Stability away from Γ wasn't calculated.", "The remaining notes are on the crystal's structure and ground state.", "The gap in r²SCAN+U may be too narrow, but a U on Mo or W can also open a gap in a crystal that is really a metal.", "r²SCAN+U can choose the wrong magnetic order, or give one to a crystal that really has none."], "caution": "Some of these results are doubtful; see the notes after them.", "values": {"static_permittivity": 10.8, "electronic_permittivity": 3.7, "ionic_permittivity": 7.06, "refractive_index": 1.92, "principal_refractive_indices": [1.861, 1.952, 1.958], "birefringence": 0.097, "reflectance_below_the_gap": 0.1, "electronic_polarisability_Å3_per_formula_unit": 13.5, "static_permittivity_tensor": [[13.2, 0, -0.39], [0, 11.0, 0], [-0.39, 0, 8.08]], "electronic_permittivity_tensor": [[3.78, 0, -0.13], [0, 3.81, 0], [-0.13, 0, 3.51]], "born_charges_e": [{"site": "Ge", "mean": 3.85, "tensor": [[3.86, -1.19, 0.13], [-0.67, 3.99, -0.29], [-0.02, 0.05, 3.72]]}, {"site": "Mo", "mean": 4.96, "tensor": [[5.42, 0, -0.88], [0, 5.56, 0], [-0.68, 0, 3.9]]}, {"site": "O1", "mean": -2.2, "tensor": [[-2.56, 0.89, -0.22], [0.88, -1.81, -0.42], [-0.04, -0.51, -2.24]]}, {"site": "O2", "mean": -1.87, "tensor": [[-1.56, -0.24, 0.34], [-0.25, -1.61, 0.84], [0.33, 0.85, -2.45]]}, {"site": "O3", "mean": -2.26, "tensor": [[-2.46, 1.56, 0.19], [1.69, -3.35, -0.05], [0.06, 0.09, -0.98]]}], "infrared_active_frequencies_cm-1": [57, 124, 146, 173, 175, 193, 219, 227, 249, 309, 340, 381, 402, 427, 459, 472, 515, 529, 685, 694, 857, 858, 888, 983], "permittivity_that_each_adds": [0.13, 0.64, 0.89, 0.06, 1.01, 0.24, 0.43, 0.13, 0.0, 0.48, 0.16, 0.22, 0.15, 0.34, 0.33, 0.45, 0.03, 0.35, 0.42, 0.05, 0.07, 0.3, 0.19, 0.01], "other_optical_frequencies_cm-1": [70, 75, 109, 140, 145, 176, 180, 204, 217, 227, 245, 282, 309, 342, 378, 413, 432, 480, 483, 524, 526, 703, 729, 807, 897, 917, 985], "highest_polar_longitudinal_frequency_cm-1": 1008}, "structure": {"cell": {"a": 9.91, "b": 9.035, "c": 5.649, "beta": 109.71}, "sites": [["Ge", "8f", 0.1961, 0.0879, 0.2373], ["Mo", "4e", 0, 0.4077, 0.25], ["O", "8f", 0.1138, 0.4272, 0.6428], ["O", "8f", 0.1308, 0.0087, 0.4571], ["O", "8f", 0.1357, 0.2683, 0.1957]], "relaxed_in": "r²SCAN+U (U = 2.7 eV on Mo)", "starting_structure": "a calculated one from the Alexandria database"}, "ground_state": {"method": "r²SCAN+U", "program": "dft", "energy_above_hull_meV_per_atom": 109, "magnetic_order": "ferromagnetic"}, "notes_on_the_results": {"notes": ["Of the 7.06 that the ions add to the mean permittivity, 1.01 comes from the vibration at 175 cm⁻¹ (kinetic energy 88% O and 12% Ge), 0.89 from that at 146 cm⁻¹ (39% Ge, 32% Mo and 29% O) and 0.64 from that at 124 cm⁻¹ (45% Ge, 31% Mo and 24% O). The lowest vibration that adds 0.1 or more is at 57 cm⁻¹ (84% O), and adds 0.13. The polar vibrations' mean frequency, weighted by what each adds and taken over inverse squares, is 191 cm⁻¹.", "The lowest optical vibration's kinetic energy is 84% O, and the highest one's 96% O.", "Where the gap without exact exchange is narrow or closed, as it is here, HSE06's electronic permittivity can be far off.", "The structure's symmetry forbids piezoelectricity.", "For comparison, the crystal was relaxed again and calculated wholly in PBEsol, with a U of 4.38 eV on Mo. Its volume there is 0.6% larger. Its gap on the k-mesh is then 1.29 eV. That gives a mean electronic permittivity of 4.18 and no firm static one, with the lowest vibration at 43i cm⁻¹. That relaxation, and any run in PBEsol with phonons or Berry phases, count in this record's times, but not in its values.", "The remaining notes are on the crystal's structure and ground state.", "A U works against bonds between atoms of Mo or W, and favours moments in their place. In this crystal, atoms of Mo or W have moments, and their polyhedra share edges or faces. Not all such neighbours really bond. But if these do, their moments, their couplings and the gap may be false, and a form with shorter bonds may be more stable. An oxide may also seem much more stable than it is: of 36 with such moments, the U lowered the energy above the hull in 28, and by over 100 meV per atom in 11."]}, "run_times": {"this_property": ["r²SCAN+U finite-difference Γ-point phonons with their ground state (18 atoms, 96 k-points, spin-polarised): 18 min on 16 vCPUs (AMD EPYC).", "r²SCAN+U single point with Berry-phase polarisation, 28 runs (18 atoms, 252 k-points, spin-polarised): 2.3 to 5.6 min each on 16 vCPUs (AMD EPYC), summing to 1.9 h.", "HSE06 single point (18 atoms, 36 k-points, spin-polarised): 3.7 min on 16 vCPUs (AMD EPYC).", "HSE06 DFPT permittivity and Born charges with their ground state (18 atoms, 36 k-points, 96-point k-mesh for the field's response in a reduced basis, 12-point k-mesh for the exact exchange in that response, spin-polarised): 63 min on 32 vCPUs (AMD EPYC).", "PBEsol+U single point, 5 runs (18 atoms, spin-polarised): from 6 s (24 k-points, light settings) to 83 s (168 k-points) on 4 vCPUs, summing to 2.0 min.", "PBEsol+U search for the lowest filling of the orbitals, 2 runs (18 atoms, 12 k-points, spin-polarised, light settings): 5 to 36 s each on 4 vCPUs.", "PBEsol+U relaxation (18 atoms, 36 k-points, spin-polarised, 9 steps): 27 s on 4 vCPUs (AMD EPYC 9R45).", "PBEsol+U single point with band energies, 2 runs (18 atoms, 168 k-points, spin-polarised): 1.9 min (bands at 97 k-points) and 2.7 min (bands at 37 k-points) on 4 vCPUs.", "PBEsol+U DFPT Γ-point phonons, permittivity and Born charges with their ground state (18 atoms, 96 k-points, 96-point k-mesh for the field's response in a reduced basis, spin-polarised): 37 min on 16 vCPUs (AMD EPYC).", "Together these used 79 vCPU-hours."]}}